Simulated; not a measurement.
{"formula": "Ba8Pd3Ag", "space_group": "R-3m", "property": "electric field gradients and quadrupole couplings", "method": {"name": "r²SCAN+rVV10", "program": "our DFT code", "known_error": "These runs use our DFT code's usual PAW data, as the ground state did."}, "notes": ["The gradients are for atoms at rest. Vzz is the tensor's principal value of largest size. A coupling is the size of eQVzz/h, for the isotope's tabulated quadrupole moment Q (Stone, IAEA, INDC(NDS)-0833, 2021). A site's number counts its element's sites in the structure's order.", "The gradients are those of the magnetic state, whose order, uneven filling of the orbitals or slight distortion can give a site a gradient or an asymmetry that the structure's symmetry forbids. Where it makes a site's atoms differ, the largest is given. An NQR line leaves out the hyperfine field of that order, which would split it."], "caution": "Some of these results are doubtful; see the notes after them.", "values": {"sites": {"Ba1": {"Vzz_1e21_V_per_m2": 3.07, "asymmetry": 0.0, "Vzz_axis": "along c", "isotope": "137Ba", "quadrupole_coupling_size_MHz": 17.5, "highest_NQR_line_MHz": 8.75}, "Ba2": {"Vzz_1e21_V_per_m2": 2.73, "asymmetry": 0.39, "Vzz_axis": "along c", "isotope": "137Ba", "quadrupole_coupling_size_MHz": 15.6, "highest_NQR_line_MHz": 7.98}, "Pd": {"Vzz_1e21_V_per_m2": -2.22, "asymmetry": 0.67, "isotope": "105Pd", "quadrupole_coupling_size_MHz": 35.4, "highest_NQR_line_MHz": 9.88}, "Ag": {"Vzz_1e21_V_per_m2": -2.87, "asymmetry": 0.0}}}, "structure": {"cell": {"a": 9.299, "c": 21.782}, "sites": [["Ba", "6c", 0, 0, 0.246], ["Ba", "18h", 0.1598, 0.8402, 0.0873], ["Pd", "9d", 0.5, 0, 0.5], ["Ag", "3b", 0, 0, 0.5]], "relaxed_in": "r²SCAN+rVV10", "starting_structure": "a calculated one from the Alexandria database"}, "ground_state": {"method": "r²SCAN+rVV10", "program": "our DFT code", "energy_above_hull_meV_per_atom": 19, "magnetic_order": "ferromagnetic", "kind_of_order_is_decided_in_this_method": false}, "notes_on_the_results": {"notes": ["The gradient at Pd is what is left of large parts that cancel. In our repeats of gradients over 0.3 × 10²¹ V/m² that passed our other checks, our DFT code's and VASP's sizes differed by over a quarter at 3 of 36 sites of Pd.", "At Pd and Ag, a coarser mesh of k-points may change the gradient by up to a quarter, or by 0.04 × 10²¹ V/m² where it is small.", "The remaining notes are on the crystal's structure and ground state.", "The magnetic order is undecided, since no order with opposed spins was tried. DFT often gives a metal weak moments that the real one lacks, so this one's may not be real."]}, "run_times": {"this_property": ["Our DFT code, r²SCAN+rVV10 single point with electric field gradients (12 atoms, 7×7×7 k-mesh, spin-polarised): 68 s on 16 vCPUs (Intel Xeon).", "Our DFT code, r²SCAN+rVV10 single point with electric field gradients on a coarser k-mesh as a check (12 atoms, 243 k-points, spin-polarised): 6.0 min on 4 vCPUs (Intel Xeon).", "Together these used 42 vCPU-minutes."]}}